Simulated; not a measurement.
{"formula": "FeAlO4", "space_group": "I4_1md", "property": "magnetocrystalline anisotropy and orbital moments", "method": {"name": "r²SCAN with spin–orbit coupling, by second variation with a local stand-in for r²SCAN's exchange–correlation kernel in the spins' response", "program": "dft", "known_error": "On 20 ferromagnetic metals in our tests, given their measured structures and orders, it had the measured easy direction for 15 and the anisotropy constant within a factor of two for 10, but another order can reverse its sign."}, "notes": ["These values belong to the calculated collinear order, which may well not be the real one, and another order would have others.", "The finest k-mesh has 1,728 points, with 124 empty bands and a smearing of 0.1 eV.", "In the calculated order, spins are opposed in half of the Fe–Fe pairs at 3.40 Å. The real crystal's pattern can be another.", "An element's sites are numbered as they come in the structure.", "The remaining notes are on the crystal's structure and ground state.", "A non-collinear magnetic order, of which none was calculated, may be lower.", "r²SCAN+U can choose the wrong magnetic order, or give one to a crystal that really has none."], "caution": "The crystal's structure or ground state is in some doubt; see the notes after the results.", "structure": {"cell": {"a": 6.189, "c": 5.661}, "sites": [["Fe", "4a", 0, 0, 0], ["Al", "4a", 0, 0, 0.4823], ["O", "8b", 0, 0.304, 0.4842], ["O", "8b", 0, 0.3082, 0.9932]], "relaxed_in": "r²SCAN+U (U = 2.5 eV on Fe)", "starting_structure": "a calculated one from the Alexandria database"}, "values": {"anisotropy_constant_MJ_per_m3": null}, "ground_state": {"method": "r²SCAN+U", "program": "dft", "energy_above_hull_meV_per_atom": 198, "magnetic_order": "antiferromagnetic"}, "notes_on_the_results": {"notes": ["None of the figures below is given as a value, since it is an oxide or a halide that comes out as a metal, which is often false and then spoils the anisotropy.", "Spin–orbit coupling is added to the collinear state by second variation. In r²SCAN the spin moments within atomic spheres are Fe ±2.24 and ±2.19; O1 ±0.14; O2 ±0.07 μB. This calculation leaves out the U, so its moments and gap differ from the ground state's.", "The spins come out lying in the plane at right angles to c. Along c they cost 0.129 meV per magnetic atom more, so K = −0.382 MJ/m³, to within about 0.006 from the k-points and their smearing. The order has less symmetry than the crystal, and these directions are for one of its domains.", "Orbital moments within atomic spheres, in second variation, with the spins along c and then along a, and positive where parallel to the atom's spin: Fe 0.002 and 0.004; O1 0.002 and 0.002 μB.", "The remaining notes are on the crystal's structure and ground state.", "The crystal comes out as a metal with its U, which suits insulators: a U favours moments, and an order of charges or orbitals that would open a gap can be missed."]}, "run_times": {"this_property": ["r²SCAN single point with force-theorem magnetic anisotropy, 2 runs (24 atoms, 216 k-points, spin-polarised): 2.0 min and 7.5 min (1,728-point k-mesh for the non-self-consistent bands) on 16 vCPUs (AMD EPYC).", "pymatgen, Ewald sums of magnetic dipoles: 1 s on 4 vCPUs (AMD EPYC).", "Together these used 2.5 vCPU-hours."]}}